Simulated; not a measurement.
{"title": "Diffusion of Y through CsCl-type RuSi, by Si vacancies", "series": ["Guests in CsCl-type RuSi, on the Si site", "Y in silicides, on a non-metal's site"], "method": "Plane-wave PAW DFT in our DFT code, in a neutral periodic cell of the ideal crystal, of fixed size, at 0 K, with no zero-point energy or spin–orbit coupling. The learned potential PET-OMat-S 1.0 proposed starting structures, and gives none of the values. r²SCAN relaxed them with quicker settings: a 2×2×2 k-mesh, a smearing of 0.2 eV, coarser grids, larger cores for a host's late metals, and plane waves that fade out around 390 eV. r²SCAN's energies are single points at those structures, on a 6×6×6 mesh (interpolated from a coarser one) with that cutoff at 450 eV and a search for lower electronic and magnetic states, and are extrapolated from a smearing of 0.1 eV to none. PBEsol, RPBE and optB86b-vdW gave single points on the coarse mesh, with spin only where r²SCAN has moments and with those structures stretched to each one's own lattice, and take r²SCAN's correction for the mesh.", "search": "The potential found 11 forms and tried 50 paths between them. r²SCAN then made 13 relaxations, screened the saddles that could matter by single points, and made 4 climbing-image elastic bands, from bent starts. No saddle's vibrations were calculated. The search allows one vacancy, within 5.3 Å of the guest, and at most one host atom on a wrong site, so it leaves out clusters of vacancies. This is diffusion through the perfect lattice, while in a real film grain boundaries are often much faster.", "definitions": "The migration barrier is the highest saddle of the lowest path found on which the guest can travel without end, over the defect's lowest form. The pair has to travel as a whole, so the vacancy must also get round the guest, or leave it and come back. A binding energy is positive where the two attract. The activation energies are the highest saddle over the lone guest on its site, with and without the cost of making the vacancy, and hold at low temperature while few guests are paired. But where a vacancy costs less than the binding energy, most guests on these sites are paired in equilibrium, so the one with equilibrium vacancies counts from the pair, and equals the migration barrier. Clusters aren't allowed for. A guest that prefers another sort of site has to pay that difference too. A removed host atom goes to a reservoir at either of two limits. Each is where the host meets that pure element (hexagonal close-packed Ru; diamond-cubic Si) or, if that comes first, where the other element's vacancies cost nothing. Each method has its own limits, which are named as in r²SCAN. These are outer bounds, which ignore antisites, the host's other compounds and any that the guest would form. A relaxation volume is by how much the defect would swell a free crystal, and directions are on the conventional cell's three axes.", "known_errors": "Against measurements, the main method's activation energies with equilibrium vacancies, taken at a pure element's chemical potential or midway between the two and not at these records' narrower limits, were 51% off on average (2.25 eV, and at worst 101% too high, for Mo in MoSi₂) for 10 cases in TiC, ZrC, NbC, NiAl, MoSi₂, TiSi₂, CoSi₂ and TiN, and 9 were too high. That misses our mark for the values. The other functionals erred alike. The cell's size and the search's limits explain a part. The rest, which wasn't tested, is probably that real samples are off stoichiometry, and diffuse by clusters of defects or along boundaries. So diffusion in a real film may be many decades faster. The barrier wasn't checked apart from the other terms. In tests, a final mesh 1.6 times as dense moved 9 barriers by 0.01 eV on average (0.4% of their size, and 0.03 eV at most), and 21 vacancies' formation energies by 0.03 eV on average (1.4% of their size, and 0.13 eV at most). Cells of twice the size moved 14 barriers by 0.09 eV on average (3.0% of their size, and 0.39 eV at most), and 12 vacancies' formation energies by 0.07 eV on average (2.3% of their size, and 0.29 eV at most). VASP in our DFT code's place moved 7 barriers by 0.01 eV on average (0.3% of their size, and 0.02 eV at most), and 4 vacancies' formation energies by 0.01 eV on average (0.3% of their size, and 0.02 eV at most). The search can miss a lower path or form. Of 53 routes that a test searched again, twice as hard and with other potentials, 4 ended with a saddle or a resting form over 0.1 eV lower, and 2 with one that much higher, by up to 23% of the barrier. Binding energies are less sure in proportion. The denser mesh moved 7 of them by 0.03 eV on average (9% of their size, and 0.06 eV at most), and the larger cells moved 10 by 0.04 eV (10%, and 0.14 eV at most).", "host": {"name": "CsCl-type RuSi", "structure": "CsCl type", "space_group": "Pm-3m (221)", "r²SCAN lattice constants, Å": [2.914, 2.914, 2.914], "r²SCAN bulk modulus, GPa": 279, "supercell": "108 sites, at least 12.36 Å from their images", "formation energy, eV per atom": {"r²SCAN": -0.65, "PBEsol": -0.71, "RPBE": -0.6, "optB86b-vdW": -0.59}, "r²SCAN mean Bader charges, e": {"Ru": -0.78, "Si": 0.78}, "r²SCAN chemical potentials, in eV from the pure elements'": {"Si-rich": {"Ru": -1.3, "Si": 0.0}}}, "values": {"migration barrier, eV": {"r²SCAN": 2.57, "PBEsol": 2.55, "RPBE": 2.36, "optB86b-vdW": 2.47}, "vacancy's formation energy, eV": {"against pure Si": {"PBEsol": 0.92, "RPBE": 0.47, "optB86b-vdW": 0.6}, "Ru-rich (where Si vacancies cost nothing)": {"r²SCAN": 0.0, "PBEsol": 0.0, "RPBE": 0.0, "optB86b-vdW": 0.0}, "Si-rich": {"PBEsol": 0.92, "RPBE": 0.47, "optB86b-vdW": 0.6}}, "activation energy with equilibrium vacancies, eV": {"Ru-rich (where Si vacancies cost nothing)": {"r²SCAN": 2.66, "PBEsol": 2.56, "RPBE": 2.36, "optB86b-vdW": 2.47}, "Si-rich": {"r²SCAN": 2.93, "PBEsol": 3.48, "RPBE": 2.76, "optB86b-vdW": 2.99}}, "binding energy of the lowest pair, eV": {"r²SCAN": -0.08, "PBEsol": -0.01, "RPBE": 0.07, "optB86b-vdW": 0.07}, "activation energy at a fixed concentration of vacancies, eV": {"r²SCAN": 2.65, "PBEsol": 2.56, "RPBE": 2.29, "optB86b-vdW": 2.39}, "r²SCAN binding energy of a pair 5.05 Å apart, eV": -0.08, "the path's highest hop that moves the guest": {"in which": "the guest moves 2.69 Å", "its top over the lowest pair, eV": {"r²SCAN": 2.57, "PBEsol": 2.55, "RPBE": 2.36, "optB86b-vdW": 2.47}}, "directions": "That barrier is for travel in all three dimensions."}, "rates": {"about": "Each is log₁₀ of a rate in s⁻¹, as ν exp(−E/kT) with that functional's energy. ν is 4.1 THz, the frequency in a sine-shaped well of the limiting hop's r²SCAN height, length and mass. That leaves out the entropy and the number of equivalent hops, which can add two or more decades, and an error of 0.1 eV is 0.75 decades at 400 °C.", "one pair's passages over the highest saddle": {"100 °C": {"r²SCAN": -22.2, "PBEsol": -21.8, "RPBE": -19.2, "optB86b-vdW": -20.7}, "400 °C": {"r²SCAN": -6.7, "PBEsol": -6.5, "RPBE": -5.0, "optB86b-vdW": -5.9}, "800 °C": {"r²SCAN": 0.5, "PBEsol": 0.6, "RPBE": 1.6, "optB86b-vdW": 1.0}}}, "the lowest form, in r²SCAN": {"form": "The guest is on a site of Si, 0.02 Å from its centre. Empty site: Si (5.0 Å from the guest).", "guest's nearest atoms' distances, Å": {"Ru": [2.64, 2.66, 2.66, 2.66, 2.67, 2.67, 2.67, 2.68], "Si": [2.94, 2.94, 2.94, 2.96, 2.96, 2.96]}, "guest's Bader charge, e": 1.46, "guest's Bader volume, Å³": 11.1, "guest's moment, μB": 0.0, "relaxation volume, Å³": 5.2, "atoms around the guest (x y z from it, Å)": "Ru 1.52 -1.53 1.52; Ru 1.53 -1.53 -1.54; Ru -1.54 -1.53 1.53; Ru 1.53 1.54 1.53; Ru -1.55 1.55 1.53; Ru -1.55 -1.53 -1.55; Ru 1.53 1.55 -1.55; Ru -1.55 1.55 -1.55; Si 2.94 0.00 0.00; Si 0.00 -2.94 0.00; Si 0.00 0.00 2.94; Si -0.01 2.96 -0.01; Si -0.01 0.01 -2.96; Si -2.96 0.01 -0.01"}, "the highest saddle, in r²SCAN": {"on a hop in which": "the guest moves 2.69 Å", "guest's nearest atoms' distances, Å": {"Ru": [2.48, 2.48, 2.48, 2.48], "Si": [3.21, 3.21, 3.21, 3.21]}, "guest's Bader charge, e": 1.52, "guest's Bader volume, Å³": 13.1, "guest's moment, μB": 0.0, "relaxation volume, Å³": 10.3, "atoms around the guest (x y z from it, Å)": "Ru -1.74 0.00 -1.76; Ru 1.74 0.00 -1.76; Ru -1.74 0.00 1.77; Ru 1.74 0.00 1.76; Si -2.87 1.42 0.00; Si -2.87 -1.42 0.00; Si 2.88 1.42 0.00; Si 2.88 -1.42 0.00; Si 0.00 1.43 -2.89; Si 0.00 -1.43 -2.89; Si 0.00 1.43 2.89; Si 0.00 -1.43 2.89"}, "path": {"about": "Energies here are r²SCAN's with the quicker settings, over form A, which is the lowest with the final ones. These hops can be repeated without end, and each round advances the guest by 1.68 Å along [1 1 -1] on average.", "forms": {"A": {"energy, eV": 0.0, "form": "The guest is on a site of Si, 0.02 Å from its centre. Empty site: Si (5.0 Å from the guest)."}, "B": {"energy, eV": 0.02, "form": "The guest is on a site of Si, 0.0 Å from its centre. Empty site: Si (4.1 Å from the guest)."}, "C": {"energy, eV": 0.17, "form": "The guest is on a site of Si, 0.11 Å from its centre. Empty site: Si (2.8 Å from the guest)."}}, "hops": [{"from": "A", "to": "B", "in which": "an atom of Si moves 2.76 Å", "top, eV": 2.08}, {"from": "B", "to": "C", "in which": "an atom of Si moves 2.72 Å", "top, eV": 1.68}, {"from": "C", "to": "C", "in which": "the guest moves 2.69 Å", "top, eV": 2.41}, {"from": "C", "to": "B", "in which": "an atom of Si moves 2.72 Å", "top, eV": 1.68}, {"from": "B", "to": "A", "in which": "an atom of Si moves 2.76 Å", "top, eV": 2.08}]}, "run_times": ["r²SCAN relaxation of the perfect supercell, in our DFT code (108 atoms): 90 s on 16 vCPUs (Intel Xeon).", "r²SCAN single points at the full cutoff, on the fine mesh with a search for lower electronic states, and on the coarse mesh, in our DFT code, 6 runs (107 to 108 atoms): 40 to 52 s each on one H100.", "single points in PBEsol, RPBE, optB86b-vdW, in our DFT code, 4 runs (107 to 108 atoms): 11 to 18 s each on one H100.", "relaxations of a reference crystal or molecule in each functional, in our DFT code, 8 runs (2 to 8 atoms): 6 to 14 s each on 8 vCPUs (AMD EPYC).", "a search for forms and paths with the learned potential PET-OMat-S 1.0, which only proposes structures (107 atoms): 371 s on 8 vCPUs (Intel Xeon).", "a stretch of the search for the lowest path, which is many r²SCAN relaxations and elastic bands, in our DFT code (107 atoms): 93 s on one H100.", "a search for single sites' forms with the learned potential PET-OMat-S 1.0, which only proposes structures, 2 runs (107 to 108 atoms): 47 to 144 s each on 4 vCPUs (AMD EPYC, Intel Xeon).", "r²SCAN relaxations of one site, in our DFT code, 2 runs (107 to 108 atoms): 38 to 81 s each on 8 vCPUs (AMD EPYC, AMD EPYC 9755)."]}